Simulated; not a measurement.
{"series": "Ions by the loss of H from NHX2, in the gas", "what_changes": "the ligand X", "about": "These values are gathered from the members' own records, and the series may have further members that aren't given here. A pair of members is compared in the methods that have both. The methods disagree on it if two put it in opposite orders, each by more than any stated margin, and it's otherwise too close to tell if one is within that margin. Signs are counted likewise. A percentage is null where the mean size is within the margin. Agreement between methods doesn't show that they're right.", "quantities": [{"quantity": "the threshold at 0 K of dissociative attachment, with the electron on what is lost, in eV", "methods_and_checks": ["A threshold is the least energy that an electron has to bring for the parts at rest, with no barrier or resonance calculated, and a negative one means that the step gives out energy. Single points in PySCF, in a triple-zeta basis with diffuse functions (quadruple zeta for CCSD(T)), on ωB97X-D3(BJ) structures, with a shared spin–orbit shift and, unless the value is vertical, zero-point energy. A member may never have been made. Each ion has the lowest form that any start reached. Other isomers weren't searched for, and may lie lower. Thresholds of attachment aren't checked against measurements."], "members": [{"member": "e⁻ + NHF2 → NF2 + H⁻ (X = F)", "ωB97M-V": 2.33, "PBE0-D3(BJ)": 2.33, "r²SCAN-D4": 2.17, "B2GP-PLYP-D3(BJ)": 2.49, "CCSD(T)": 2.4}, {"member": "e⁻ + NHCl2 → NCl2 + H⁻ (X = Cl)", "ωB97M-V": 2.62, "PBE0-D3(BJ)": 2.59, "r²SCAN-D4": 2.39, "B2GP-PLYP-D3(BJ)": 2.78, "CCSD(T)": 2.65}, {"member": "e⁻ + NHBr2 → NBr2 + H⁻ (X = Br)", "ωB97M-V": 2.77, "PBE0-D3(BJ)": 2.73, "r²SCAN-D4": 2.52, "B2GP-PLYP-D3(BJ)": 2.92, "CCSD(T)": 2.78}], "agreement": {"margin": 0.05, "all methods": {"on_each_member's_sign": {"agree": 3, "disagree": 0}, "on_each_pair's_order": {"agree": 3, "disagree": 0}}, "PBE0-D3(BJ) against ωB97M-V": {"on_each_member's_sign": {"agree": 3, "disagree": 0}, "on_each_pair's_order": {"agree": 3, "disagree": 0}, "mean_difference": -0.0233, "mean_absolute_difference_as_percent_of_the_mean_size": 0.9, "mean_absolute_difference_in_changes_between_members_as_percent_of_their_mean_size": 9.1}, "r²SCAN-D4 against ωB97M-V": {"on_each_member's_sign": {"agree": 3, "disagree": 0}, "on_each_pair's_order": {"agree": 3, "disagree": 0}, "mean_difference": -0.213, "mean_absolute_difference_as_percent_of_the_mean_size": 8.3, "mean_absolute_difference_in_changes_between_members_as_percent_of_their_mean_size": 20.5}, "B2GP-PLYP-D3(BJ) against ωB97M-V": {"on_each_member's_sign": {"agree": 3, "disagree": 0}, "on_each_pair's_order": {"agree": 3, "disagree": 0}, "mean_difference": 0.157, "mean_absolute_difference_as_percent_of_the_mean_size": 6.1, "mean_absolute_difference_in_changes_between_members_as_percent_of_their_mean_size": 2.3}, "CCSD(T) against ωB97M-V": {"on_each_member's_sign": {"agree": 3, "disagree": 0}, "on_each_pair's_order": {"agree": 3, "disagree": 0}, "mean_difference": 0.0367, "mean_absolute_difference_as_percent_of_the_mean_size": 1.4, "mean_absolute_difference_in_changes_between_members_as_percent_of_their_mean_size": 13.6}}}, {"quantity": "the threshold at 0 K of dissociative ionisation, in eV", "methods_and_checks": ["A threshold is the least energy that an electron has to bring for the parts at rest, with no barrier or resonance calculated, and a negative one means that the step gives out energy. Single points in PySCF, in a triple-zeta basis with diffuse functions (quadruple zeta for CCSD(T)), on ωB97X-D3(BJ) structures, with a shared spin–orbit shift and, unless the value is vertical, zero-point energy. A member may never have been made. Each ion has the lowest form that any start reached. Other isomers weren't searched for, and may lie lower. The check that follows covers only the members that are marked as within it. On 16 measured thresholds of dissociative ionisation (of halomethanes, three hydrides and three carbonyls), ωB97M-V is off by a mean of 0.25 eV (2.1%), which passes the limit of 3% that was set beforehand, as do its trends."], "members": [{"member": "e⁻ + NHF2 → NF2⁺ + H + 2 e⁻ (X = F)", "ωB97M-V": 14.62, "PBE0-D3(BJ)": 14.62, "r²SCAN-D4": 14.55, "B2GP-PLYP-D3(BJ)": 14.68, "CCSD(T)": 14.69}, {"member": "e⁻ + NHCl2 → NCl2⁺ + H + 2 e⁻ (X = Cl)", "ωB97M-V": 13.38, "PBE0-D3(BJ)": 13.28, "r²SCAN-D4": 13.13, "B2GP-PLYP-D3(BJ)": 13.29, "CCSD(T)": 13.37}, {"member": "e⁻ + NHBr2 → NBr2⁺ + H + 2 e⁻ (X = Br)", "ωB97M-V": 13.12, "PBE0-D3(BJ)": 12.94, "r²SCAN-D4": 12.76, "B2GP-PLYP-D3(BJ)": 12.9, "CCSD(T)": 13.02}], "agreement": {"margin": 0.05, "all methods": {"on_each_member's_sign": {"agree": 3, "disagree": 0}, "on_each_pair's_order": {"agree": 3, "disagree": 0}}, "PBE0-D3(BJ) against ωB97M-V": {"on_each_member's_sign": {"agree": 3, "disagree": 0}, "on_each_pair's_order": {"agree": 3, "disagree": 0}, "mean_difference": -0.0933, "mean_absolute_difference_as_percent_of_the_mean_size": 0.7, "mean_absolute_difference_in_changes_between_members_as_percent_of_their_mean_size": 12.0}, "r²SCAN-D4 against ωB97M-V": {"on_each_member's_sign": {"agree": 3, "disagree": 0}, "on_each_pair's_order": {"agree": 3, "disagree": 0}, "mean_difference": -0.227, "mean_absolute_difference_as_percent_of_the_mean_size": 1.7, "mean_absolute_difference_in_changes_between_members_as_percent_of_their_mean_size": 19.3}, "B2GP-PLYP-D3(BJ) against ωB97M-V": {"on_each_member's_sign": {"agree": 3, "disagree": 0}, "on_each_pair's_order": {"agree": 3, "disagree": 0}, "mean_difference": -0.0833, "mean_absolute_difference_as_percent_of_the_mean_size": 0.9, "mean_absolute_difference_in_changes_between_members_as_percent_of_their_mean_size": 18.7}, "CCSD(T) against ωB97M-V": {"on_each_member's_sign": {"agree": 3, "disagree": 0}, "on_each_pair's_order": {"agree": 3, "disagree": 0}, "mean_difference": -0.0133, "mean_absolute_difference_as_percent_of_the_mean_size": 0.4, "mean_absolute_difference_in_changes_between_members_as_percent_of_their_mean_size": 11.3}}}, {"quantity": "the threshold at 0 K of dissociative attachment, with the electron on what remains, in eV", "methods_and_checks": ["A threshold is the least energy that an electron has to bring for the parts at rest, with no barrier or resonance calculated, and a negative one means that the step gives out energy. Single points in PySCF, in a triple-zeta basis with diffuse functions (quadruple zeta for CCSD(T)), on ωB97X-D3(BJ) structures, with a shared spin–orbit shift and, unless the value is vertical, zero-point energy. A member may never have been made. Each ion has the lowest form that any start reached. Other isomers weren't searched for, and may lie lower. Thresholds of attachment aren't checked against measurements."], "members": [{"member": "e⁻ + NHF2 → NF2⁻ + H (X = F)", "ωB97M-V": 2.0, "PBE0-D3(BJ)": 2.09, "r²SCAN-D4": 2.03, "B2GP-PLYP-D3(BJ)": 1.96, "CCSD(T)": 2.04}, {"member": "e⁻ + NHCl2 → NCl2⁻ (as loosely held pieces) + H (X = Cl)", "note": "NCl2⁻ has 1 stretched or broken N–Cl bond (4.59 Å). Without the long bond, its pieces are NCl (Hirshfeld charge -0.13) and Cl (Hirshfeld charge -0.87). So this value isn't comparable with an intact ion's.", "ωB97M-V": 1.28, "PBE0-D3(BJ)": 1.15, "r²SCAN-D4": 0.95, "B2GP-PLYP-D3(BJ)": 1.14, "CCSD(T)": 1.26}, {"member": "e⁻ + NHBr2 → NBr2⁻ (as loosely held pieces) + H (X = Br)", "note": "NBr2⁻ has 1 stretched or broken N–Br bond (4.89 Å). Without the long bond, its pieces are NBr (Hirshfeld charge -0.16) and Br (Hirshfeld charge -0.83). So this value isn't comparable with an intact ion's.", "ωB97M-V": 1.22, "PBE0-D3(BJ)": 1.05, "r²SCAN-D4": 0.86, "B2GP-PLYP-D3(BJ)": 1.12, "CCSD(T)": 1.2}], "agreement": {"margin": 0.05, "all methods": {"on_each_member's_sign": {"agree": 3, "disagree": 0}, "on_each_pair's_order": {"agree": 2, "disagree": 0, "too_close_to_tell": 1}}, "PBE0-D3(BJ) against ωB97M-V": {"on_each_member's_sign": {"agree": 3, "disagree": 0}, "on_each_pair's_order": {"agree": 3, "disagree": 0}, "mean_difference": -0.07, "mean_absolute_difference_as_percent_of_the_mean_size": 8.7, "mean_absolute_difference_in_changes_between_members_as_percent_of_their_mean_size": 33.3}, "r²SCAN-D4 against ωB97M-V": {"on_each_member's_sign": {"agree": 3, "disagree": 0}, "on_each_pair's_order": {"agree": 3, "disagree": 0}, "mean_difference": -0.22, "mean_absolute_difference_as_percent_of_the_mean_size": 16.0, "mean_absolute_difference_in_changes_between_members_as_percent_of_their_mean_size": 50.0}, "B2GP-PLYP-D3(BJ) against ωB97M-V": {"on_each_member's_sign": {"agree": 3, "disagree": 0}, "on_each_pair's_order": {"agree": 2, "disagree": 0, "too_close_to_tell": 1}, "mean_difference": -0.0933, "mean_absolute_difference_as_percent_of_the_mean_size": 6.2, "mean_absolute_difference_in_changes_between_members_as_percent_of_their_mean_size": 12.8}, "CCSD(T) against ωB97M-V": {"on_each_member's_sign": {"agree": 3, "disagree": 0}, "on_each_pair's_order": {"agree": 3, "disagree": 0}, "mean_difference": 0.0, "mean_absolute_difference_as_percent_of_the_mean_size": 1.8, "mean_absolute_difference_in_changes_between_members_as_percent_of_their_mean_size": 7.7}}}]}